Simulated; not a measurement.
{"formula": "Sr2Ni2In", "space_group": "Cmmm", "property": "relaxed structure and formation energy", "method": {"name": "r²SCAN", "program": "dft", "known_error": "On magnetic metals in our tests, it missed measured formation enthalpies by 0.08 eV per atom and volumes by 2% on average. Its competing phases and elements may have used any of our builds. Put on one zero, their energies agreed within 0.13 meV per atom in nine of ten, but about one magnetic run in fifty ended in another state."}, "notes": ["A learned potential took the relaxation's first steps, and DFT finished it. No distortion of lower symmetry was looked for, except any that an order of spins or orbitals brings, so the crystal may be unstable against one.", "The hull is built from a list of measured and predicted phases of these elements, in the same method. Most of those were relaxed by a learned potential and then loosely by DFT, which in a few left the potential's cell as it was.", "In our tests the cohesive energies of 22 transition metals missed by 0.4 eV per atom on average, and a compound carries its elements' errors in proportion.", "The states at the Fermi level are averaged over about 0.1 eV.", "The formation energy is relative to fcc Sr (ferromagnetic in r²SCAN, unlike the real metal; the moments lower that metal by about 8 meV per Sr atom), ferromagnetic fcc Ni and tetragonal In."], "caution": "Some of these results are doubtful; see the notes after them.", "structure": {"cell": {"a": 4.036, "b": 13.672, "c": 4.417}, "sites": [["Sr", "4i", 0, 0.1349, 0], ["Ni", "4j", 0, 0.294, 0.5], ["In", "2c", 0.5, 0, 0.5]], "relaxed_in": "r²SCAN", "before_relaxation": {"source": "a calculated one from the Alexandria database", "space_group": "Cmmm", "cell": {"a": 4.1, "b": 13.845, "c": 4.379}, "sites": [["Sr", "4i", 0, 0.1361, 0], ["Ni", "4j", 0, 0.2963, 0.5], ["In", "2c", 0.5, 0, 0.5]]}}, "values": {"formation_energy_eV_per_atom": -0.135, "energy_above_hull_meV_per_atom": 122, "cohesive_energy_eV_per_atom": 3.19, "band_gap_eV": 0.0, "states_at_fermi_level_per_eV_per_atom": 0.59, "unenhanced_sommerfeld_coefficient_mJ_per_K2_per_mol_of_atoms": 1.4, "density_g_per_cm3": 5.55, "volume_Å3_per_atom": 24.37, "magnetic_order": "ferromagnetic", "kind_of_order_is_decided_in_this_method": false, "net_moment_μB_per_formula_unit": 0.44, "dimensions_of_bonding": 3, "is_polar": false, "nearest_neighbours_Å": {"Ni–Ni": 2.35, "Ni–In": 2.82, "Sr–Ni": 3.1}, "neighbours": {"Sr": "6 Ni (2 at 3.10 and 4 at 3.15 Å), 4 In at 3.51 Å and 3 Sr (1 at 3.69 and 2 at 3.74 Å)", "Ni": "2 Ni at 2.35 Å (118° apart), 1 In at 2.82 Å and 6 Sr (2 at 3.10 and 4 at 3.15 Å)", "In": "2 Ni at 2.82 Å (180° apart) and 8 Sr at 3.51 Å"}, "lowest_mixture_of_other_formulas": [{"formula": "Ni", "share_of_atoms": 0.4}, {"formula": "Sr28In11", "space_group": "Imm2", "share_of_atoms": 0.339, "formation_energy_eV_per_atom": -0.388, "structure_is_from": "the Materials Project"}, {"formula": "Sr3In2", "space_group": "C2/c", "share_of_atoms": 0.261, "formation_energy_eV_per_atom": -0.484, "structure_is_by_analogy": true}], "energy_above_that_mixture_meV_per_atom": 122}, "notes_on_the_results": {"notes": ["Another structure of this formula, one built by analogy with a form of Sr₂Pd₂In, in space group C2/c, lies 29 meV per atom below the crystal. That structure has a formation energy of −0.165 eV per atom and 23.7 Å³ per atom, and is listed with 10 atoms in its primitive cell. On its own mesh of k-points, that structure's gap is zero in r²SCAN.", "The magnetic order is undecided, since the lowest states are too close to rank with confidence. DFT often gives a metal weak moments that the real one lacks, so this one's may not be real."]}, "run_times": {"relaxation_and_ground_state": ["The learned potential PET-OMat, first guess at the structure, which DFT may not use (5 atoms): 6 s on 4 vCPUs (AMD EPYC).", "r²SCAN single point, 15 runs: from 5 s (5 atoms, 270 k-points, light settings) to 38 s (5 atoms, 720 k-points, spin-polarised) on 4 vCPUs (Intel Xeon), summing to 4.1 min.", "r²SCAN single point, 6 runs (spin-polarised): from 11 s (10 atoms, 144 k-points, light settings) to 18 s (20 atoms, 80 k-points, light settings) on 16 vCPUs (Intel Xeon), summing to 88 s.", "r²SCAN relaxation, 4 runs (spin-polarised): from 18 s (5 atoms, 336 k-points, 5 steps) to 21 s (10 atoms, 384 k-points, 4 steps) on 16 vCPUs (Intel Xeon), summing to 78 s.", "r²SCAN single point with band energies (5 atoms, 768 k-points, bands at 302 k-points, spin-polarised): 14 s on 16 vCPUs (Intel Xeon).", "Together these used 65 vCPU-minutes."]}}